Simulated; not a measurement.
{"formula": "Rb2Se5", "space_group": "P2_12_12_1", "property": "electric field gradients and quadrupole couplings", "method": {"name": "r²SCAN+rVV10", "program": "dft", "known_error": "In our tests on 74 crystals, 83 quadrupole couplings of various elements lay typically 10% from the measured ones, and within 25% four times in five, though small ones can be far off."}, "notes": ["The gradients are for atoms at rest. Vzz is the tensor's principal value of largest size. A coupling is the size of eQVzz/h, for the isotope's tabulated quadrupole moment Q (Stone, IAEA, INDC(NDS)-0833, 2021). A site's number counts its element's sites in the structure's order."], "caution": "Some of these results are doubtful; see the notes after them.", "values": {"sites": {"Rb1": {"Vzz_1e21_V_per_m2": 2.41, "asymmetry": 0.85, "Vzz_axis": "at 88° to its shortest bond (to Se)", "isotope": "87Rb", "quadrupole_coupling_size_MHz": 7.79, "highest_NQR_line_MHz": 4.34}, "Rb2": {"Vzz_1e21_V_per_m2": 2.39, "asymmetry": 0.41, "Vzz_axis": "at 67° to its shortest bond (to Se)", "isotope": "87Rb", "quadrupole_coupling_size_MHz": 7.71, "highest_NQR_line_MHz": 3.96}, "Se1": {"Vzz_1e21_V_per_m2": -56.9, "asymmetry": 0.36}, "Se2": {"Vzz_1e21_V_per_m2": 66.8, "asymmetry": 0.16}, "Se3": {"Vzz_1e21_V_per_m2": -53.2, "asymmetry": 0.47}, "Se4": {"Vzz_1e21_V_per_m2": 63.7, "asymmetry": 0.17}, "Se5": {"Vzz_1e21_V_per_m2": -50.9, "asymmetry": 0.55}}}, "structure": {"cell": {"a": 6.813, "b": 7.134, "c": 18.022}, "sites": [["Rb", "4a", 0.0895, 0.2448, 0.1595], ["Rb", "4a", 0.1143, 0.4152, 0.5101], ["Se", "4a", 0.0371, 0.624, 0.7958], ["Se", "4a", 0.0742, 0.747, 0.163], ["Se", "4a", 0.0781, 0.361, 0.8752], ["Se", "4a", 0.0975, 0.9212, 0.5158], ["Se", "4a", 0.2476, 0.8587, 0.8473]], "relaxed_in": "r²SCAN+rVV10", "starting_structure": "a measured one from the Crystallography Open Database"}, "ground_state": {"method": "r²SCAN+rVV10", "program": "dft", "energy_above_hull_meV_per_atom": 0, "magnetic_order": "none"}, "notes_on_the_results": {"notes": ["Where the asymmetry is near 1, Vzz's sign and axis say little.", "The remaining notes are on the crystal's structure and ground state.", "At its size, the gap in r²SCAN+rVV10 is typically 20 to 40% too narrow, by our tests, and can be under half the real one."]}, "run_times": {"this_property": ["r²SCAN+rVV10 single point with electric field gradients (28 atoms, 50 k-points): 56 s on 16 vCPUs (AMD EPYC)."]}}